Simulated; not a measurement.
{"material": "amorphous Hf₀.₇Lu₀.₃O₁.₈₅ on Si", "family": "amorphous insulators on silicon, germanium and other cubic channels", "design": {"channel": "Si", "host": "Hf", "guest": "Lu", "share": 0.3, "nitrogen": 0}, "what": "one periodic stack of amorphous Hf₀.₇Lu₀.₃O₁.₈₅ and Si(001), with two interfaces", "formula": "Hf28Lu12O90Si88", "method": "A stack is periodic, with two abrupt interfaces on Si(001), and has no native oxide, interlayer, hydrogen or fixed charge. The insulator has just enough extra anions to take the electrons of the faces' cut bonds. The insulator was melted and quenched between the faces by the learned potential PET-MAD, with every mass set to 25 u, under restraints that keep the channel whole, its back bonds free of anions, the anions apart and the film unpolarised. Then r²SCAN relaxed it for up to about eight steps at one k-point, with the channel's inner planes held, and lined up the two sides by the potentials at their atoms. The insulator's edges are medians over 6 cells of the glass alone, which PET-MAD quenched and r²SCAN relaxed. They are from PBE0 with 1/ε∞ of exact exchange, in one snapshot of PET-MAD's zero-point and 300 K vibrations. The channel's edges are HSE06's at r²SCAN's lattice, with the valence edge raised as spin–orbit coupling raises r²SCAN's. The code is our DFT code, but for the channel's lattice and spin–orbit shift and the glass's ε∞, which are VASP's.", "check_against_measurements": {"summary": "This method failed its check, against internal photoemission from one group on 12 channels and photoemission from seven groups on silicon. Between channels, a change in the insulator's conduction edge over the channel's valence edge was 0.68 eV off (root mean square), where 0.5 was allowed and predicting no change gives 0.70. A change of insulator was 0.69 eV off for electrons, against 0.64, and 0.87 for holes, against 0.92. Without silica, both were about twice as far off as predicting no change. Against internal photoemission, the conduction edges of insulators other than silica lay 0.5 eV too low on silicon, on average, and 0.5 eV too high on germanium. Barriers for holes were 0.7 eV too high on average, and Al₂O₃'s and HfO₂'s on silicon 0.9 to 2.3 eV too high. Nine of the alloy channels weren't compared, SiGe among them. The channel's gap, which the barrier for electrons subtracts, is unchecked, as are the density, the permittivity and the bonds.", "properties": {}}, "caveats": ["The potential feels no long-range field, and it sets where the ions near the interface end up, and so the interface's dipole. Melting eight pairs again in r²SCAN moved their mean barriers by up to 0.7 eV, and the standard errors leave that out.", "A stack has a gap if r²SCAN gives it over 0.3 eV at its one k-point. The others are averaged in, and the mean is unsound if they are the majority.", "By our own rule, a cell is partly crystallised if its cations' strongest Bragg peak is over half a perfect crystal's. Glassy ones have 0.15 to 0.4 of it, and some lie between.", "The hybrid's gaps of these glasses can miss those of real films by about 2 eV either way. Silica's is 9.9 eV against a measured 8.9 (Afanas'ev and Stesmans, 2000)."], "against_photoemission": "This very pair wasn't compared. In the check's HfO₂ on Si, the insulator's conduction edge over the channel's valence edge is 0.65 eV below the median of 3 series of measurements (whose values span 0.1 eV), and the barrier for holes is 1.12 eV above the median of 6 series of measurements (whose values span 0.6 eV). In the check's Hf₀.₇Si₀.₃O₂ on Si, the insulator's conduction edge over the channel's valence edge is 0.37 eV below the median of 2 series of measurements (whose values span 0.5 eV), and the barrier for holes is 1.20 eV above the median of 2 series of measurements (whose values span 0.6 eV). In the check's Hf₀.₉Si₀.₁O₂ on Si, the insulator's conduction edge over the channel's valence edge is 0.25 eV below one group's measured value, and the barrier for holes is 0.63 eV above one group's measured value. This design may miss by another amount.", "this_stack": {"electron_barrier_ev": 1.407, "hole_barrier_ev": 3.577, "r2scan_gap_at_one_k_point_ev": 1.238}, "mean_of_all_stacks": {"electron_barrier_ev": 1.491, "hole_barrier_ev": 3.492, "percent_with_a_gap": 100.0}, "partly_crystallised": false, "strongest_bragg_peak_of_the_cations": 0.247, "mean_atom_of_the_channel_faces": {"bonds_to_insulator_anions": 2.0, "bonds_to_insulator_cations": 0.0, "bonds_along_the_face": 0.0, "share_with_under_four_bonds": 0.0}, "largest_force_left_ev_angstrom": 0.097, "quench_ps": 13.8, "structure_from_learned_potential": {"lattice_angstrom": [[10.88, 0.0, 0.0], [0.0, 10.88, 0.0], [0.0, 0.0, 30.009]], "sites_fractional": [["Si", 0.9725, 0.9758, 0.4569], ["Si", 0.2684, 0.2741, 0.4529], ["Si", 0.9896, 0.4813, 0.4514], ["Si", 0.2873, 0.78, 0.4539], ["Si", 0.4989, 0.9822, 0.4542], ["Si", 0.7914, 0.2614, 0.458], ["Si", 0.482, 0.4704, 0.4556], ["Si", 0.7599, 0.7708, 0.4541], ["Si", 0.1329, 0.3801, 0.4053], ["Si", 0.3785, 0.124, 0.4116], ["Si", 0.1289, 0.8783, 0.4121], ["Si", 0.382, 0.6238, 0.4102], ["Si", 0.6347, 0.3683, 0.4137], ["Si", 0.8805, 0.1208, 0.4076], ["Si", 0.6311, 0.8785, 0.4051], ["Si", 0.8696, 0.6224, 0.4104], ["Si", 0.0042, 0.2502, 0.3627], ["Si", 0.2499, 0.0033, 0.3645], ["Si", 0.0023, 0.7485, 0.3654], ["Si", 0.2547, 0.507, 0.3619], ["Si", 0.5043, 0.2483, 0.3653], ["Si", 0.7521, 0.0046, 0.3612], ["Si", 0.5035, 0.7493, 0.3629], ["Si", 0.7476, 0.4989, 0.3642], ["Si", 0.125, 0.125, 0.3172], ["Si", 0.375, 0.375, 0.3172], ["Si", 0.125, 0.625, 0.3172], ["Si", 0.375, 0.875, 0.3172], ["Si", 0.625, 0.125, 0.3172], ["Si", 0.875, 0.375, 0.3172], ["Si", 0.625, 0.625, 0.3172], ["Si", 0.875, 0.875, 0.3172], ["Si", 0.0, 0.0, 0.2719], ["Si", 0.25, 0.25, 0.2719], ["Si", 0.0, 0.5, 0.2719], ["Si", 0.25, 0.75, 0.2719], ["Si", 0.5, 0.0, 0.2719], ["Si", 0.75, 0.25, 0.2719], ["Si", 0.5, 0.5, 0.2719], ["Si", 0.75, 0.75, 0.2719], ["Si", 0.125, 0.375, 0.2266], ["Si", 0.375, 0.125, 0.2266], ["Si", 0.125, 0.875, 0.2266], ["Si", 0.375, 0.625, 0.2266], ["Si", 0.625, 0.375, 0.2266], ["Si", 0.875, 0.125, 0.2266], ["Si", 0.625, 0.875, 0.2266], ["Si", 0.875, 0.625, 0.2266], ["Si", 0.0, 0.25, 0.1813], ["Si", 0.25, 0.0, 0.1813], ["Si", 0.0, 0.75, 0.1813], ["Si", 0.25, 0.5, 0.1813], ["Si", 0.5, 0.25, 0.1813], ["Si", 0.75, 0.0, 0.1813], ["Si", 0.5, 0.75, 0.1813], ["Si", 0.75, 0.5, 0.1813], ["Si", 0.125, 0.125, 0.136], ["Si", 0.375, 0.375, 0.136], ["Si", 0.125, 0.625, 0.136], ["Si", 0.375, 0.875, 0.136], ["Si", 0.625, 0.125, 0.136], ["Si", 0.875, 0.375, 0.136], ["Si", 0.625, 0.625, 0.136], ["Si", 0.875, 0.875, 0.136], ["Si", 0.997, 0.001, 0.0908], ["Si", 0.2494, 0.2446, 0.0905], ["Si", 0.9973, 0.5015, 0.0892], ["Si", 0.246, 0.7532, 0.0899], ["Si", 0.4985, 0.0006, 0.0878], ["Si", 0.7485, 0.2512, 0.0893], ["Si", 0.4997, 0.5026, 0.0909], ["Si", 0.7496, 0.752, 0.0891], ["Si", 0.1166, 0.3643, 0.0469], ["Si", 0.3663, 0.119, 0.041], ["Si", 0.1206, 0.8794, 0.0444], ["Si", 0.3671, 0.6227, 0.0462], ["Si", 0.628, 0.3827, 0.0441], ["Si", 0.8676, 0.1185, 0.0444], ["Si", 0.6225, 0.8743, 0.0417], ["Si", 0.878, 0.6307, 0.042], ["Si", 0.006, 0.2261, 0.9995], ["Si", 0.213, 0.0171, 0.993], ["Si", 0.9859, 0.7743, 0.9956], ["Si", 0.2558, 0.4749, 0.0047], ["Si", 0.4746, 0.2763, 0.0045], ["Si", 0.7685, 0.977, 0.9952], ["Si", 0.5065, 0.7285, 0.0006], ["Si", 0.7302, 0.5358, 0.996], ["Hf", 0.2467, 0.3419, 0.8302], ["O", 0.8139, 0.8399, 0.6593], ["Hf", 0.104, 0.8741, 0.8995], ["O", 0.22, 0.7172, 0.8818], ["Hf", 0.1289, 0.5539, 0.9031], ["O", 0.951, 0.5571, 0.8751], ["O", 0.6205, 0.3724, 0.8904], ["O", 0.7655, 0.1568, 0.603], ["O", 0.96, 0.1354, 0.7315], ["O", 0.8059, 0.8705, 0.7448], ["O", 0.5562, 0.0644, 0.5932], ["Hf", 0.8698, 0.8466, 0.813], ["O", 0.4251, 0.5593, 0.5854], ["Hf", 0.9097, 0.1959, 0.7972], ["O", 0.9694, 0.0044, 0.8019], ["O", 0.2398, 0.7303, 0.5013], ["O", 0.3869, 0.6297, 0.6867], ["O", 0.9188, 0.6313, 0.7342], ["Lu", 0.5295, 0.6949, 0.5404], ["O", 0.1656, 0.5292, 0.9672], ["O", 0.6081, 0.6209, 0.9912], ["Lu", 0.2951, 0.6747, 0.6213], ["O", 0.2777, 0.3203, 0.7605], ["O", 0.933, 0.6644, 0.5668], ["Lu", 0.3629, 0.0438, 0.839], ["O", 0.4253, 0.1295, 0.6586], ["Hf", 0.4365, 0.8009, 0.7119], ["O", 0.3655, 0.377, 0.9849], ["O", 0.1268, 0.6403, 0.6634], ["O", 0.5776, 0.3406, 0.6039], ["O", 0.4726, 0.898, 0.8722], ["O", 0.6828, 0.5347, 0.6973], ["O", 0.7061, 0.0678, 0.6935], ["O", 0.5337, 0.851, 0.6608], ["O", 0.7194, 0.0382, 0.9483], ["O", 0.9507, 0.3617, 0.7702], ["O", 0.2516, 0.804, 0.7522], ["O", 0.1843, 0.2351, 0.4941], ["O", 0.3255, 0.2935, 0.5762], ["Hf", 0.9137, 0.2434, 0.6311], ["O", 0.0497, 0.0455, 0.8962], ["O", 0.5342, 0.2654, 0.7112], ["O", 0.2061, 0.1403, 0.692], ["O", 0.7793, 0.6753, 0.8184], ["Lu", 0.7215, 0.2387, 0.9236], ["O", 0.4861, 0.1417, 0.792], ["O", 0.3178, 0.2056, 0.8716], ["O", 0.717, 0.8021, 0.9139], ["O", 0.3563, 0.5415, 0.9083], ["Lu", 0.7132, 0.4794, 0.627], ["O", 0.4226, 0.3917, 0.8363], ["O", 0.4113, 0.6763, 0.8174], ["Hf", 0.8756, 0.9905, 0.6961], ["O", 0.4029, 0.8706, 0.4689], ["O", 0.0737, 0.2314, 0.5933], ["O", 0.2847, 0.3695, 0.6723], ["O", 0.0844, 0.2314, 0.8251], ["Hf", 0.6117, 0.1833, 0.6477], ["O", 0.049, 0.5495, 0.4936], ["O", 0.1517, 0.3681, 0.8955], ["O", 0.0012, 0.0441, 0.5034], ["O", 0.8479, 0.6195, 0.6472], ["Lu", 0.9232, 0.5337, 0.8023], ["Hf", 0.5879, 0.6058, 0.7994], ["Hf", 0.3458, 0.476, 0.7213], ["Hf", 0.7814, 0.6484, 0.8926], ["O", 0.2052, 0.5721, 0.7508], ["O", 0.9348, 0.2631, 0.9523], ["O", 0.7518, 0.3098, 0.6722], ["Hf", 0.0327, 0.2201, 0.8929], ["O", 0.2943, 0.8586, 0.6633], ["O", 0.0446, 0.7535, 0.7914], ["Lu", 0.0197, 0.2232, 0.5242], ["O", 0.7665, 0.9077, 0.5614], ["O", 0.7134, 0.9436, 0.8259], ["O", 0.9386, 0.814, 0.8725], ["O", 0.4545, 0.7676, 0.9524], ["O", 0.0212, 0.3599, 0.6681], ["O", 0.1196, 0.1355, 0.9824], ["O", 0.5081, 0.4757, 0.7556], ["O", 0.2549, 0.0786, 0.7764], ["Hf", 0.4327, 0.6974, 0.8919], ["Hf", 0.229, 0.695, 0.8118], ["O", 0.8641, 0.2304, 0.864], ["O", 0.7278, 0.2126, 0.7758], ["Lu", 0.0106, 0.5232, 0.6236], ["Hf", 0.0925, 0.7015, 0.7219], ["Hf", 0.6936, 0.0638, 0.5478], ["O", 0.4095, 0.8109, 0.5788], ["O", 0.5249, 0.5112, 0.5062], ["Hf", 0.132, 0.9514, 0.7735], ["O", 0.2519, 0.042, 0.6067], ["O", 0.0561, 0.8892, 0.7076], ["Hf", 0.0995, 0.676, 0.5392], ["O", 0.3794, 0.3659, 0.4738], ["O", 0.1266, 0.8102, 0.5932], ["Lu", 0.6356, 0.0292, 0.7628], ["O", 0.4583, 0.9779, 0.7344], ["O", 0.7809, 0.5288, 0.945], ["O", 0.9765, 0.0477, 0.6429], ["O", 0.168, 0.5597, 0.5803], ["Hf", 0.6403, 0.9548, 0.8885], ["O", 0.9104, 0.3572, 0.472], ["O", 0.663, 0.6491, 0.5892], ["O", 0.2038, 0.9016, 0.8347], ["Hf", 0.7691, 0.7029, 0.705], ["Hf", 0.805, 0.759, 0.5966], ["Lu", 0.4321, 0.3607, 0.9096], ["Hf", 0.3768, 0.1504, 0.728], ["Hf", 0.1332, 0.9363, 0.639], ["O", 0.5708, 0.0319, 0.4979], ["Hf", 0.2438, 0.2241, 0.6283], ["O", 0.5968, 0.6259, 0.8692], ["O", 0.0457, 0.7395, 0.947], ["O", 0.8741, 0.8644, 0.4684], ["Lu", 0.592, 0.2879, 0.8279], ["O", 0.6161, 0.134, 0.8742], ["O", 0.8733, 0.3942, 0.596], ["Hf", 0.6713, 0.3758, 0.7316], ["O", 0.5379, 0.2381, 0.9579], ["O", 0.5946, 0.7285, 0.7467], ["O", 0.712, 0.4566, 0.7941], ["O", 0.6747, 0.7304, 0.4948], ["Hf", 0.4258, 0.9514, 0.6195], ["O", 0.8809, 0.8804, 0.9848], ["O", 0.7766, 0.1976, 0.5073], ["O", 0.2267, 0.9411, 0.9469], ["Hf", 0.4556, 0.4024, 0.5601], ["O", 0.1696, 0.5238, 0.8324], ["Lu", 0.0975, 0.2842, 0.7249]]}, "structure_after_r2scan": {"lattice_angstrom": [[10.88, 0.0, 0.0], [0.0, 10.88, 0.0], [0.0, 0.0, 30.009]], "sites_fractional": [["Si", 0.9734, 0.9685, 0.4555], ["Si", 0.2659, 0.2737, 0.4515], ["Si", 0.9879, 0.486, 0.4509], ["Si", 0.29, 0.7775, 0.4539], ["Si", 0.4967, 0.9835, 0.4529], ["Si", 0.791, 0.2628, 0.4564], ["Si", 0.4798, 0.4696, 0.4565], ["Si", 0.7566, 0.7689, 0.4531], ["Si", 0.132, 0.3835, 0.4054], ["Si", 0.3759, 0.1238, 0.411], ["Si", 0.13, 0.8735, 0.4118], ["Si", 0.3835, 0.6228, 0.4103], ["Si", 0.6324, 0.3692, 0.4139], ["Si", 0.8819, 0.1195, 0.4076], ["Si", 0.6304, 0.8798, 0.4049], ["Si", 0.8662, 0.6219, 0.4096], ["Si", 0.0046, 0.251, 0.3626], ["Si", 0.249, 0.0015, 0.364], ["Si", 0.001, 0.7471, 0.365], ["Si", 0.2552, 0.5074, 0.3616], ["Si", 0.503, 0.248, 0.365], ["Si", 0.7523, 0.0046, 0.3608], ["Si", 0.5038, 0.7496, 0.3626], ["Si", 0.7464, 0.4975, 0.3635], ["Si", 0.125, 0.125, 0.3172], ["Si", 0.375, 0.375, 0.3172], ["Si", 0.125, 0.625, 0.3172], ["Si", 0.375, 0.875, 0.3172], ["Si", 0.625, 0.125, 0.3172], ["Si", 0.875, 0.375, 0.3172], ["Si", 0.625, 0.625, 0.3172], ["Si", 0.875, 0.875, 0.3172], ["Si", 0.0, 0.0, 0.2719], ["Si", 0.25, 0.25, 0.2719], ["Si", 0.0, 0.5, 0.2719], ["Si", 0.25, 0.75, 0.2719], ["Si", 0.5, 0.0, 0.2719], ["Si", 0.75, 0.25, 0.2719], ["Si", 0.5, 0.5, 0.2719], ["Si", 0.75, 0.75, 0.2719], ["Si", 0.125, 0.375, 0.2266], ["Si", 0.375, 0.125, 0.2266], ["Si", 0.125, 0.875, 0.2266], ["Si", 0.375, 0.625, 0.2266], ["Si", 0.625, 0.375, 0.2266], ["Si", 0.875, 0.125, 0.2266], ["Si", 0.625, 0.875, 0.2266], ["Si", 0.875, 0.625, 0.2266], ["Si", 0.0, 0.25, 0.1813], ["Si", 0.25, 0.0, 0.1813], ["Si", 0.0, 0.75, 0.1813], ["Si", 0.25, 0.5, 0.1813], ["Si", 0.5, 0.25, 0.1813], ["Si", 0.75, 0.0, 0.1813], ["Si", 0.5, 0.75, 0.1813], ["Si", 0.75, 0.5, 0.1813], ["Si", 0.125, 0.125, 0.136], ["Si", 0.375, 0.375, 0.136], ["Si", 0.125, 0.625, 0.136], ["Si", 0.375, 0.875, 0.136], ["Si", 0.625, 0.125, 0.136], ["Si", 0.875, 0.375, 0.136], ["Si", 0.625, 0.625, 0.136], ["Si", 0.875, 0.875, 0.136], ["Si", 0.9972, 0.0002, 0.091], ["Si", 0.249, 0.2452, 0.0908], ["Si", 0.9973, 0.5024, 0.0895], ["Si", 0.247, 0.7524, 0.0902], ["Si", 0.4997, 0.0007, 0.0881], ["Si", 0.7476, 0.2513, 0.0898], ["Si", 0.4989, 0.5038, 0.0912], ["Si", 0.7509, 0.7515, 0.0891], ["Si", 0.1157, 0.3651, 0.0475], ["Si", 0.368, 0.1203, 0.0417], ["Si", 0.1209, 0.8769, 0.0449], ["Si", 0.368, 0.6239, 0.0457], ["Si", 0.6259, 0.3821, 0.045], ["Si", 0.8666, 0.1192, 0.0451], ["Si", 0.6239, 0.8742, 0.0419], ["Si", 0.8791, 0.6308, 0.0413], ["Si", 0.0065, 0.2253, 0.0009], ["Si", 0.2147, 0.0179, 0.9964], ["Si", 0.9873, 0.776, 0.9947], ["Si", 0.2543, 0.476, 0.0057], ["Si", 0.4731, 0.278, 0.0048], ["Si", 0.7708, 0.9764, 0.996], ["Si", 0.5096, 0.7287, 0.0006], ["Si", 0.7281, 0.5321, 0.9984], ["Hf", 0.2488, 0.3631, 0.8305], ["O", 0.8141, 0.8513, 0.66], ["Hf", 0.1133, 0.8913, 0.8996], ["O", 0.2218, 0.7319, 0.8819], ["Hf", 0.1271, 0.5704, 0.9054], ["O", 0.9417, 0.5673, 0.8759], ["O", 0.624, 0.3797, 0.8915], ["O", 0.7601, 0.1634, 0.6022], ["O", 0.9739, 0.1362, 0.7347], ["O", 0.8069, 0.882, 0.7463], ["O", 0.5464, 0.0813, 0.5918], ["Hf", 0.8689, 0.8521, 0.8169], ["O", 0.42, 0.5677, 0.5867], ["Hf", 0.9087, 0.204, 0.7983], ["O", 0.963, 0.0156, 0.8043], ["O", 0.2467, 0.727, 0.5021], ["O", 0.3821, 0.6438, 0.6866], ["O", 0.9148, 0.6417, 0.7353], ["Lu", 0.5229, 0.7006, 0.5395], ["O", 0.1641, 0.532, 0.9682], ["O", 0.611, 0.6225, 0.9886], ["Lu", 0.2913, 0.6878, 0.6211], ["O", 0.2755, 0.3379, 0.7616], ["O", 0.9322, 0.6799, 0.5687], ["Lu", 0.3613, 0.057, 0.8391], ["O", 0.4442, 0.1139, 0.6663], ["Hf", 0.4335, 0.8127, 0.7125], ["O", 0.3641, 0.3793, 0.9849], ["O", 0.1199, 0.651, 0.6634], ["O", 0.5695, 0.3496, 0.6069], ["O", 0.4689, 0.9072, 0.8732], ["O", 0.6831, 0.5433, 0.6989], ["O", 0.7086, 0.0783, 0.695], ["O", 0.5303, 0.8643, 0.6618], ["O", 0.7187, 0.0374, 0.9492], ["O", 0.9368, 0.3709, 0.7664], ["O", 0.2441, 0.8178, 0.7518], ["O", 0.1814, 0.2331, 0.4924], ["O", 0.3093, 0.3101, 0.58], ["Hf", 0.9036, 0.2542, 0.6283], ["O", 0.0781, 0.0687, 0.894], ["O", 0.5352, 0.2788, 0.7111], ["O", 0.2147, 0.1616, 0.6926], ["O", 0.7743, 0.6803, 0.8203], ["Lu", 0.7223, 0.2426, 0.9253], ["O", 0.486, 0.1539, 0.7931], ["O", 0.3222, 0.2242, 0.8708], ["O", 0.7222, 0.796, 0.9095], ["O", 0.3469, 0.5508, 0.9087], ["Lu", 0.7033, 0.4925, 0.6285], ["O", 0.4269, 0.4102, 0.8361], ["O", 0.4065, 0.6899, 0.816], ["Hf", 0.876, 1.0, 0.697], ["O", 0.4036, 0.8707, 0.469], ["O", 0.0526, 0.2397, 0.5865], ["O", 0.2876, 0.3875, 0.6712], ["O", 0.0824, 0.2553, 0.823], ["Hf", 0.6099, 0.1904, 0.649], ["O", 0.0401, 0.561, 0.4932], ["O", 0.1496, 0.3831, 0.8956], ["O", 0.0079, 0.0299, 0.5027], ["O", 0.8423, 0.6311, 0.648], ["Lu", 0.9176, 0.5417, 0.8027], ["Hf", 0.579, 0.6124, 0.7994], ["Hf", 0.3432, 0.4891, 0.7208], ["Hf", 0.7616, 0.63, 0.8939], ["O", 0.2012, 0.5848, 0.7509], ["O", 0.9376, 0.2627, 0.953], ["O", 0.7555, 0.3179, 0.6731], ["Hf", 0.0343, 0.2374, 0.8925], ["O", 0.2909, 0.8718, 0.6634], ["O", 0.0389, 0.7655, 0.7917], ["Lu", 0.0115, 0.2141, 0.5185], ["O", 0.7536, 0.9153, 0.5621], ["O", 0.709, 0.9462, 0.8272], ["O", 0.9509, 0.8475, 0.8735], ["O", 0.4598, 0.7722, 0.9522], ["O", 0.0445, 0.3513, 0.6621], ["O", 0.1196, 0.1336, 0.9857], ["O", 0.506, 0.4874, 0.7545], ["O", 0.2509, 0.0913, 0.7765], ["Hf", 0.4231, 0.7077, 0.8919], ["Hf", 0.2244, 0.7108, 0.8115], ["O", 0.8634, 0.239, 0.8643], ["O", 0.7278, 0.2162, 0.7769], ["Lu", 0.0048, 0.5387, 0.6221], ["Hf", 0.0888, 0.7128, 0.7222], ["Hf", 0.6848, 0.0714, 0.5469], ["O", 0.4099, 0.8204, 0.5802], ["O", 0.5181, 0.5114, 0.5078], ["Hf", 0.1241, 0.9675, 0.773], ["O", 0.2481, 0.0659, 0.6107], ["O", 0.0548, 0.8999, 0.7068], ["Hf", 0.0964, 0.6875, 0.5377], ["O", 0.376, 0.3652, 0.4731], ["O", 0.1301, 0.8245, 0.592], ["Lu", 0.6374, 0.0321, 0.7645], ["O", 0.4569, 0.9812, 0.7406], ["O", 0.7788, 0.5134, 0.9475], ["O", 0.9766, 0.0633, 0.6442], ["O", 0.1624, 0.5726, 0.5796], ["Hf", 0.6386, 0.9567, 0.8898], ["O", 0.9088, 0.3604, 0.4708], ["O", 0.6579, 0.6587, 0.5893], ["O", 0.2035, 0.9132, 0.8337], ["Hf", 0.7663, 0.7146, 0.7064], ["Hf", 0.7989, 0.7689, 0.5975], ["Lu", 0.4321, 0.3713, 0.9103], ["Hf", 0.3813, 0.158, 0.7294], ["Hf", 0.1321, 0.9489, 0.6385], ["O", 0.5665, 0.0372, 0.4966], ["Hf", 0.2085, 0.251, 0.6291], ["O", 0.582, 0.6254, 0.8693], ["O", 0.0503, 0.7424, 0.946], ["O", 0.873, 0.8595, 0.4678], ["Lu", 0.5946, 0.295, 0.8291], ["O", 0.619, 0.1371, 0.8753], ["O", 0.8627, 0.4119, 0.5985], ["Hf", 0.6743, 0.3838, 0.7325], ["O", 0.5364, 0.2436, 0.9575], ["O", 0.5928, 0.7382, 0.747], ["O", 0.7074, 0.4625, 0.7959], ["O", 0.6707, 0.731, 0.4943], ["Hf", 0.4216, 0.9656, 0.6201], ["O", 0.8841, 0.8833, 0.9829], ["O", 0.779, 0.1982, 0.5063], ["O", 0.2328, 0.9463, 0.9495], ["Hf", 0.4455, 0.4088, 0.5629], ["O", 0.1645, 0.54, 0.8334], ["Lu", 0.098, 0.294, 0.7276]]}, "definitions": "The barrier for holes is the channel's valence edge less the insulator's, and that for electrons is the insulator's conduction edge less the channel's. By our own rule, the glass's valence edge passes over one filled level for every 20 anions, which in oxides usually puts it 0.2 to 0.7 eV under the highest, and with nitrogen can put it further. Its conduction edge passes over up to as many empty levels that are spread over fewer than ten atoms.", "run_times": ["r²SCAN and HSE06 on the channel's crystal in our DFT code (8 atoms): 26 s on 16 vCPUs (Intel Xeon).", "melt, quench and vibrations of the glass with PET-MAD, 6 runs (97 atoms): 1,562 to 2,015 s each on 4 vCPUs (AMD EPYC).", "r²SCAN relaxation of the glass in our DFT code, 6 runs (97 atoms): 125 to 621 s each on 16 vCPUs (AMD EPYC, Intel Xeon).", "levels of the glass in our DFT code, once with HSE06 and twice with dielectric-dependent PBE0, 6 runs (97 atoms): 399 to 731 s each on 16 vCPUs (AMD EPYC, Intel Xeon).", "melt and quench of the insulator on the channel with PET-MAD, 10 runs (218 atoms): 558 to 1,897 s each on 16 vCPUs (AMD EPYC, Intel Xeon).", "r²SCAN relaxation of the stack in our DFT code, 10 runs (218 atoms): 153 to 348 s each on 16 vCPUs (AMD EPYC, Intel Xeon)."]}